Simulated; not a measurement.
{"formula": "Ta2V3B2", "space_group": "C2/m", "property": "plasma frequency and Fermi velocity", "method": {"name": "r²SCAN", "program": "The DFT code and BoltzTraP2 26.3.1", "known_error": "In our tests on 28 metals, its plasma frequencies missed the measured ones by 13% in the median and were mostly too high, most of all in the magnets Fe and FeSn, at 1.7 and 2.6 times the measured."}, "notes": ["BoltzTraP2 interpolated the bands from 706 irreducible k-points. The sums over the Fermi surface are at 300 K, without spin–orbit coupling. The plasma frequency is Drude's, unscreened. All electrons are taken to have one mean free path λ, which isn't calculated. Correlations that make electrons heavier are left out."], "structure": {"cell": {"a": 8.966, "b": 3.175, "c": 6.049, "beta": 97.43}, "sites": [["Ta", "4i", 0.3649, 0, 0.6408], ["V", "2a", 0, 0, 0], ["V", "4i", 0.3238, 0, 0.1431], ["B", "4i", 0.0688, 0, 0.6291]], "relaxed_in": "r²SCAN", "starting_structure": "a calculated one from the Alexandria database"}, "values": {"plasma_frequency_eV": 4.27, "rms_fermi_velocity_1e5_m_per_s": 3.66, "resistivity_times_mean_free_path_1e-16_ohm_m2": 10.4, "lowest_plasma_frequency_eV": 3.24, "highest_plasma_frequency_eV": 4.77, "resistivity_times_mean_free_path_along_best_axis_1e-16_ohm_m2": 8.32, "resistivity_times_mean_free_path_along_worst_axis_1e-16_ohm_m2": 18.3}, "ground_state": {"method": "r²SCAN", "program": "dft", "energy_above_hull_meV_per_atom": 78, "magnetic_order": "none"}, "notes_on_the_results": {"notes": ["The plasma frequency is 4.77 eV at 2° from the normal to the ab plane, 4.64 along b and 3.24 at 2° from a, with a root mean square of 4.27. On their own k-mesh, these sums have 0.64 states per eV and atom at the Fermi level.", "The resistivity times λ is 8.32 × 10⁻¹⁶ Ω m² at 2° from c, 8.80 along b and 18.3 at 2° from the normal to the bc plane, with a harmonic mean of 10.4."]}, "run_times": {"this_property": ["r²SCAN single point with band energies, 3 runs (7 atoms, 576 k-points): from 7 s (bands at 264 k-points) to 10 s (bands at 706 k-points) on 16 vCPUs (AMD EPYC), summing to 25 s.", "BoltzTraP2, band interpolation and Boltzmann transport, 2 runs (7 atoms, 5 bands): 3 s (264 irreducible k-points) and 4 s (706 irreducible k-points) on 4 vCPUs (Intel Xeon).", "Together these used 7.1 vCPU-minutes."]}}